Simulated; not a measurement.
{"formula": "Co3Ge2", "space_group": "P-6m2", "property": "magnetic moments under pressure", "method": {"name": "r²SCAN, from cells of slightly less and more volume with the shape and atoms relaxed, at 0 K", "program": "dft", "known_error": "In our tests of r²SCAN on three strongly magnetic metals, the net moment's fall with pressure was within 12% of the measured one in two of them, but three times too small in YFe₂, and in 29 crystals whose d ln m/d ln V was 1 or more, another meta-GGA found no magnetic order in half, and typically differed by a factor of two in the rest."}, "notes": ["The remaining notes are on the crystal's structure and ground state.", "r²SCAN puts the magnetic metals Cr, Fe and Co too low in energy beside many of their compounds, so one that has been made can seem unstable, most of all where that element is among its competing phases.", "A non-collinear magnetic order, of which none was calculated, may be lower.", "r²SCAN can give a metal moments that are too large, or that the real one lacks, and can choose the wrong order."], "caution": "Some of these results are doubtful; see the notes after them.", "values": {"log_moment_slope_with_log_volume": null, "hydrostatic_bulk_modulus_GPa": null}, "structure": {"cell": {"a": 3.919, "c": 4.819}, "sites": [["Co", "1a", 0, 0, 0], ["Co", "2h", "1/3", "2/3", 0.2594], ["Ge", "1b", 0, 0, 0.5], ["Ge", "1e", "2/3", "1/3", 0]], "relaxed_in": "r²SCAN", "starting_structure": "a calculated one from the Alexandria database"}, "ground_state": {"method": "r²SCAN", "program": "dft", "energy_above_hull_meV_per_atom": 104, "magnetic_order": "antiferromagnetic"}, "notes_on_the_results": {"notes": ["Under pressure the cell's shape doesn't follow smoothly, so the numbers that follow may be far off, and don't count as results. With 2% less and more volume (steps of 0.02 in ln V), and the shape and atoms relaxed, in the same magnetic order, the pressure changes by +3.43 and −2.20 GPa, which is a bulk modulus of 141 GPa. Each 1% of volume changes a by 0.31% and c by 0.39%. The integral of the spin density's size, which is 0.76 μB per atom, changes by −3.65% when squeezed and by +10.92% when stretched. Those make no single slope, as where the spin state changes. The squeezed side alone gives a d ln m/d ln V of 1.83 and the stretched side 5.46, and neither counts as a result.", "Its elastic constants didn't settle whether the structure is mechanically stable, and these results are for it with its symmetry kept.", "The remaining notes are on the crystal's structure and ground state.", "Another structure of this formula, one from OQMD in space group R-3m, lies 45 meV per atom below the crystal.", "In its magnetic order, a distortion strains the crystal by up to 0.4%, which is averaged out in the structure that is given."]}, "run_times": {"this_property": ["r²SCAN relaxation in a fixed cell, 8 runs (10 atoms, 720 k-points, spin-polarised): from 33 s (3 steps) to 69 s (4 steps) on 16 vCPUs, summing to 6.7 min."]}}